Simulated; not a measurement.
{"series": "Ti adatoms at steps of Al", "what_changes": "the step", "about": "These values are gathered from the members' own records, and the series may have further members that aren't given here. A pair of members is compared in the methods that have both. The methods disagree on it if two put it in opposite orders, each by more than any stated margin, and it's otherwise too close to tell if one is within that margin. Signs are counted likewise. A percentage is null where the mean size is within the margin. Agreement between methods doesn't show that they're right.", "quantities": [{"quantity": "barrier for hopping along the step's foot, in eV", "methods_and_checks": ["Plane-wave PAW in the DFT code. Sites and paths were searched on a learned potential that was corrected to each member's first method, and were converged in every semilocal one, while any hybrid's values are single points. The steps lie only four to six rows apart, and wider terraces weren't tried. That, the slab's thinness and its k-mesh can each move a small value by a large part of itself. A barrier for hopping is the highest saddle on the lowest route that was found from the adatom's lowest site to a copy of it, less that site's energy. Against 5 measured barriers along steps, r²SCAN+rVV10's median error is 35% (0.27 eV), and against 10 measured Ehrlich–Schwoebel barriers it is 0.15 eV (120% of their mean size), with 0.68 eV the worst. PBEsol's are 39% and 136%, and RPBE's 30% and 98%. Always guessing the median measured value would err by 18% and 0.05 eV (44%), so both miss our marks. It was noticed afterwards that one measured descent probably counts from a trap at the step's brink. Counted so, r²SCAN+rVV10's median error falls to 0.10 eV (85%), which still misses. Real steps have kinks, at which descent can be easier."], "members": [{"member": "a B step (with a triangular microfacet) of Al(111)", "note": "Its own record lists a doubt, and the adatom is only metastable on the surface.", "r²SCAN+rVV10": 0.243, "PBEsol": 0.185, "RPBE": 0.194}, {"member": "an A step (with a square microfacet) of Al(111)", "note": "Its own record lists a doubt, and the adatom is only metastable on the surface.", "r²SCAN+rVV10": 0.392, "PBEsol": 0.359, "RPBE": 0.344}], "agreement": {"margin": 0.02, "all methods": {"on_each_member's_sign": {"agree": 2, "disagree": 0}, "on_each_pair's_order": {"agree": 1, "disagree": 0}}, "PBEsol against r²SCAN+rVV10": {"on_each_member's_sign": {"agree": 2, "disagree": 0}, "on_each_pair's_order": {"agree": 1, "disagree": 0}, "mean_difference": -0.0455, "mean_absolute_difference_as_percent_of_the_mean_size": 14.3, "mean_absolute_difference_in_changes_between_members_as_percent_of_their_mean_size": 16.8}, "RPBE against r²SCAN+rVV10": {"on_each_member's_sign": {"agree": 2, "disagree": 0}, "on_each_pair's_order": {"agree": 1, "disagree": 0}, "mean_difference": -0.0485, "mean_absolute_difference_as_percent_of_the_mean_size": 15.3, "mean_absolute_difference_in_changes_between_members_as_percent_of_their_mean_size": 0.7}}}, {"quantity": "energy at the step's foot, from the terrace, in eV", "methods_and_checks": ["Plane-wave PAW in the DFT code. Sites and paths were searched on a learned potential that was corrected to each member's first method, and were converged in every semilocal one, while any hybrid's values are single points. The steps lie only four to six rows apart, and wider terraces weren't tried. That, the slab's thinness and its k-mesh can each move a small value by a large part of itself. It is negative where the step's foot binds the adatom more strongly than the terrace does. It wasn't checked against measurements."], "members": [{"member": "a B step (with a triangular microfacet) of Al(111)", "note": "Its own record lists a doubt, and the adatom is only metastable on the surface.", "r²SCAN+rVV10": -1.078}, {"member": "a close-packed step of Al(100)", "note": "Its own record lists a doubt, and the adatom is only metastable on the surface.", "r²SCAN+rVV10": -0.562, "PBEsol": -0.621, "RPBE": -0.516}, {"member": "an A step (with a square microfacet) of Al(111)", "note": "Its own record lists a doubt, and the adatom is only metastable on the surface.", "r²SCAN+rVV10": -1.22, "PBEsol": -1.236, "RPBE": -1.093}], "agreement": {"margin": 0.02, "all methods": {"on_each_member's_sign": {"agree": 2, "disagree": 0}, "on_each_pair's_order": {"agree": 1, "disagree": 0}}, "PBEsol against r²SCAN+rVV10": {"on_each_member's_sign": {"agree": 2, "disagree": 0}, "on_each_pair's_order": {"agree": 1, "disagree": 0}, "mean_difference": -0.0375, "mean_absolute_difference_as_percent_of_the_mean_size": 4.2, "mean_absolute_difference_in_changes_between_members_as_percent_of_their_mean_size": 6.5}, "RPBE against r²SCAN+rVV10": {"on_each_member's_sign": {"agree": 2, "disagree": 0}, "on_each_pair's_order": {"agree": 1, "disagree": 0}, "mean_difference": 0.0865, "mean_absolute_difference_as_percent_of_the_mean_size": 9.7, "mean_absolute_difference_in_changes_between_members_as_percent_of_their_mean_size": 12.3}}}, {"quantity": "adsorption energy at the step's foot, in eV", "methods_and_checks": ["Plane-wave PAW in the DFT code. Sites and paths were searched on a learned potential that was corrected to each member's first method, and were converged in every semilocal one, while any hybrid's values are single points. The steps lie only four to six rows apart, and wider terraces weren't tried. That, the slab's thinness and its k-mesh can each move a small value by a large part of itself. An adsorption energy is from the clean slab and the free atom, and is negative where the atom binds. Against 26 measured adsorption energies of metal atoms, nearly all on metals, r²SCAN+rVV10's median error is 26% (0.53 eV; always guessing the measured median gives 15%), and it binds too strongly in 21. That misses our mark of 10%."], "members": [{"member": "a B step (with a triangular microfacet) of Al(111)", "note": "Its own record lists a doubt, and the adatom is only metastable on the surface.", "r²SCAN+rVV10": -3.935, "PBEsol": -4.828, "RPBE": -3.942}, {"member": "a close-packed step of Al(100)", "note": "Its own record lists a doubt, and the adatom is only metastable on the surface.", "r²SCAN+rVV10": -3.947, "PBEsol": -4.696, "RPBE": -3.867}, {"member": "an A step (with a square microfacet) of Al(111)", "note": "Its own record lists a doubt, and the adatom is only metastable on the surface.", "r²SCAN+rVV10": -4.148, "PBEsol": -4.914, "RPBE": -4.043}], "agreement": {"margin": 0.02, "all methods": {"on_each_member's_sign": {"agree": 3, "disagree": 0}, "on_each_pair's_order": {"agree": 2, "disagree": 0, "too_close_to_tell": 1}}, "PBEsol against r²SCAN+rVV10": {"on_each_member's_sign": {"agree": 3, "disagree": 0}, "on_each_pair's_order": {"agree": 2, "disagree": 0, "too_close_to_tell": 1}, "mean_difference": -0.803, "mean_absolute_difference_as_percent_of_the_mean_size": 20.0, "mean_absolute_difference_in_changes_between_members_as_percent_of_their_mean_size": 67.6}, "RPBE against r²SCAN+rVV10": {"on_each_member's_sign": {"agree": 3, "disagree": 0}, "on_each_pair's_order": {"agree": 2, "disagree": 0, "too_close_to_tell": 1}, "mean_difference": 0.0593, "mean_absolute_difference_as_percent_of_the_mean_size": 1.6, "mean_absolute_difference_in_changes_between_members_as_percent_of_their_mean_size": 52.6}}}]}